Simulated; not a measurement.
{"formula": "Li3SrVN3", "space_group": "R-3", "property": "Bader charges", "method": {"name": "r²SCAN, with Bader's analysis of the density", "program": "our DFT code", "known_error": "In our tests on over 100 crystals, our DFT code's and VASP's mean charges of an element differed by 0.01 e in the median, and by about 0.3 e at most, in perchlorates, where our DFT code's match a calculation with all the electrons."}, "notes": ["A Bader charge is not an oxidation state: in a salt it's usually smaller, and in an alloy it also counts how the atoms share the space.", "Our own script averages the atoms' charges, and gives any maximum of the density on a bond between two like atoms of a non-metal or metalloid to those atoms.", "The remaining notes are on the crystal's structure and ground state.", "The gap in r²SCAN is typically 20 to 30% too narrow, by our tests."], "values": {"mean_charges_e": {"Li": 0.86, "Sr": 1.48, "V": 1.46, "N": -1.84}, "mean_basin_volumes_Å3": {"Li": 3.1, "Sr": 17.4, "V": 10.9, "N": 19.5}}, "structure": {"cell": {"a": 5.889, "c": 19.245}, "sites": [["Li", "18f", 0.0288, 0.3997, 0.3683], ["Sr", "6c", 0, 0, 0.1606], ["V", "6c", 0, 0, 0.4306], ["N", "18f", 0.0041, 0.2952, 0.5916]], "relaxed_in": "r²SCAN", "starting_structure": "a calculated one from the Open Quantum Materials Database"}, "ground_state": {"method": "r²SCAN", "program": "our DFT code", "energy_above_hull_meV_per_atom": 16, "magnetic_order": "none"}, "run_times": {"this_property": ["Our DFT code, r²SCAN single point with Bader charges (16 atoms, 200 k-points): 16 s on 4 vCPUs (Intel Xeon)."]}}